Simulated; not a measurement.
{"formula": "TlLa2AgS4", "space_group": "Cmcm", "property": "Bader charges", "method": {"name": "r²SCAN+rVV10, with Bader's analysis of the density", "program": "our DFT code", "known_error": "In our tests on over 100 crystals, our DFT code's and VASP's mean charges of an element differed by 0.01 e in the median, and by about 0.3 e at most, in perchlorates, where our DFT code's match a calculation with all the electrons."}, "notes": ["Sites are numbered by element in the order of the structure's list, and are given only where an element's atoms differ by 0.05 e or more.", "A Bader charge is not an oxidation state: in a salt it's usually smaller, and in an alloy it also counts how the atoms share the space.", "Our own script averages the atoms' charges, and gives any maximum of the density on a bond between two like atoms of a non-metal or metalloid to those atoms.", "The values leave out spin–orbit coupling.", "The remaining notes are on the crystal's structure and ground state.", "r²SCAN+rVV10 puts Cu's and Ag's filled d levels too high, so such a compound's gap is typically 0.6 to 1.1 eV too narrow, and can close."], "structure": {"cell": {"a": 4.221, "b": 13.866, "c": 14.561}, "sites": [["Tl", "4c", 0, 0.1115, 0.25], ["Ag", "4c", 0, 0.837, 0.25], ["La", "8f", 0, 0.3675, 0.0648], ["S", "4a", 0, 0, 0], ["S", "4c", 0, 0.4418, 0.25], ["S", "8f", 0, 0.2655, 0.607]], "relaxed_in": "r²SCAN+rVV10", "starting_structure": "a calculated one from the Alexandria database"}, "values": {"mean_charges_e": {"Tl": 0.66, "Ag": 0.28, "La": 1.9, "S": -1.19}, "charges_of_unlike_sites_e": {"S1": -1.32, "S2": -1.07, "S3": -1.18}, "mean_basin_volumes_Å3": {"Tl": 30.8, "Ag": 19.9, "La": 21.1, "S": 30.0}}, "ground_state": {"method": "r²SCAN+rVV10", "program": "our DFT code", "energy_above_hull_meV_per_atom": 29, "magnetic_order": "none"}, "run_times": {"this_property": ["Our DFT code, r²SCAN+rVV10 single point with Bader charges (16 atoms, 96 k-points): 22 s on 16 vCPUs (Intel Xeon)."]}}